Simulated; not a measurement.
{"formula": "Ti5Ga3O", "space_group": "P6_3/mcm", "property": "magnetic ground state among collinear orders", "method": {"name": "r²SCAN", "program": "dft", "known_error": "On metals with no moment on V to Ni or in an f shell in our tests, it told rightly whether a magnet has a net moment or is an antiferromagnet in 4 of 7, gave moments to 7 of 18 that have no magnetic order, and made weak magnets' moments several times too large. Its competing phases and elements may have used one too. Put on one zero, their energies agreed within 0.13 meV per atom in nine of ten, but about one magnetic run in fifty ended in another state."}, "notes": ["The moments are spins alone, and a site's is that within a sphere whose radius is about 0.4 of its atom's shortest bond.", "A label such as Ti1 counts that element's sites, in the structure's order."], "caution": "Some of these results are doubtful; see the notes after them.", "values": {"magnetic_order": "antiferromagnetic", "kind_of_order_is_decided_in_this_method": false, "net_moment_μB_per_formula_unit": 0.0, "site_moments_μB": {"Ti1": [0.38, -0.38], "Ti2": [0.05, -0.05, 0.0]}, "list_of_orders": [{"order": "the ground state's order (spins opposed in none of the Ti1–Ti1 pairs at 2.64 Å and 1/3 at 4.35 Å)", "energy_meV_per_magnetic_atom": -3.8}, {"order": "spins opposed in none of the Ti1–Ti1 pairs at 2.64 Å and 2/3 at 4.35 Å", "energy_meV_per_magnetic_atom": -3.4}, {"order": "spins opposed in none of the Ti1–Ti1 pairs at 2.64 Å and all at 4.35 Å", "energy_meV_per_magnetic_atom": -3.4}, {"order": "spins opposed in half of the Ti1–Ti1 pairs at 2.64 Å and none at 4.35 Å (0.2 μB on Ti)", "energy_meV_per_magnetic_atom": -1.1}, {"order": "parallel spins", "energy_meV_per_magnetic_atom": 0}]}, "structure": {"cell": {"a": 7.536, "c": 5.278}, "sites": [["Ti", "4d", "1/3", "2/3", 0], ["Ti", "6g", 0.2307, 0, 0.25], ["Ga", "6g", 0.5961, 0, 0.25], ["O", "2b", 0, 0, 0]], "relaxed_in": "r²SCAN", "starting_structure": "a calculated one from the Open Quantum Materials Database"}, "ground_state": {"method": "r²SCAN", "program": "dft", "energy_above_hull_meV_per_atom": 0}, "notes_on_the_results": {"notes": ["By their coarse meshes of k-points, the list's energies can be several meV off.", "The magnetic order is undecided, since the lowest states are too close to rank with confidence. One of them has a net moment of 0.7 μB per formula unit, and the values are for another. Spins are parallel out to 2.64 Å, and opposed in 1/3 of the Ti1–Ti1 pairs at 4.35 Å and in 1/3 at 5.09 Å. The spins form (100) layers 2.2 to 4.4 Å apart, two up and two down. DFT often gives a metal weak moments that the real one lacks, so this one's may not be real.", "This is the lowest state found from 14 collinear starts. The list's distances and energies, per magnetic atom, are from rougher runs with fewer k-points, on the structure relaxed from parallel spins. With the two compared states relaxed and with the full k-points, this state lies 3.6 meV per magnetic atom below parallel spins. The list leaves out further states, from −0.8 up. The atoms that count as magnetic here are 2/5 of the Ti."]}}